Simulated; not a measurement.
{"formula": "GeB3", "space_group": "Imma", "property": "refractive index and optical absorption", "method": {"name": "r²SCAN by independent particles, moved to HSE06's gap, without excitons, local fields, phonons or spin–orbit coupling", "program": "dft", "known_error": "In our tests on 54 crystals with direct gaps over 1.2 eV, it missed the refractive index measured below the gap by 3% on average, while Abbe numbers were about a quarter too high, and absorption near the edge was often only half the measured."}, "notes": ["The onsets share the error of HSE06's gap. In our tests on 150 semiconductors to which it gave 1 to 4 eV, HSE06 missed the measured gap by 0.3 eV on average, and was up to about 1 eV too narrow in ionic ones.", "Coordinates of k are in the reciprocal axes of the conventional cell.", "The remaining notes are on the crystal's structure and ground state.", "The gap in r²SCAN is typically 20 to 30% too narrow, by our tests."], "values": {"refractive_index_at_long_wavelengths": 3.15, "electronic_permittivity": 9.95, "refractive_index_at_589_nm": 3.47, "refractive_index_at_589_nm_by_polarisation": {"along a": 3.74, "along b": 3.53, "along c": 3.12}, "birefringence_at_long_wavelengths": 0.43, "birefringence_at_589_nm": 0.619, "abbe_number": null, "onset_of_direct_absorption_at_1_per_μm_eV": 2.7, "onset_above_band_gap_eV": 0.35, "onset_of_direct_absorption_at_10_per_μm_eV": 2.99, "direct_absorption_at_589_nm_per_μm": 0, "efficiency_of_an_ideal_solar_cell_0.5_μm_thick_by_direct_absorption_percent": 8.6}, "structure": {"cell": {"a": 8.471, "b": 12.801, "c": 6.273}, "sites": [["Ge", "8h", 0, 0.1521, 0.0037], ["Ge", "8i", 0.2262, 0.25, 0.5595], ["B", "8h", 0, 0.0673, 0.7254], ["B", "8h", 0, 0.072, 0.2803], ["B", "16j", 0.1086, 0.1099, 0.5031], ["B", "16j", 0.1749, 0.0015, 0.3449]], "relaxed_in": "r²SCAN", "starting_structure": "a guess, made by putting other elements into another crystal's structure, and relaxing or resizing it with learned potentials"}, "ground_state": {"method": "r²SCAN", "program": "dft", "energy_above_hull_meV_per_atom": 0, "magnetic_order": "none"}, "notes_on_the_results": {"notes": ["Every transition is moved up by 0.48 eV, which makes the least direct gap 2.36 eV, as in HSE06. That is also its band gap, to within 0.02 eV.", "The transition across r²SCAN's least direct gap, at a point near k = (0, 0.43, 0), is weak: its Kane energy 2|p|²/m is 0.09 eV, as a mean over polarisations (0.26 along a, 0.00 along b and 0.00 along c). The first transition at that point whose mean Kane energy is 1 eV or more lies 0.69 eV higher.", "Direct absorption that is under 1 per μm, but can still matter in a thick piece, begins at the least direct gap of 2.36 eV.", "Some polarisation reaches 1 per μm at 2.65 eV, and at 2.77 eV all of them do, a spread of 0.12 eV. By axis, it is first reached at 2.70 eV along a, 2.77 eV along b and 2.65 eV along c.", "Up to 9 eV, the mean ε₂, smoothed, has peaks of 15 at 4.0 eV and 13 at 5.5 eV.", "The mean index rises by 0.3420 from 656 to 486 nm, for an Abbe number of 7.2, which doesn't count, since the crystal absorbs at or near those wavelengths.", "Sunlight (AM1.5G) offers 8.3 mA/cm² above the band gap of 2.35 eV, of which a film 500 nm thick on a mirror, with no reflection at its front, absorbs 4.6. With only the radiative loss of a perfect absorber with that gap, a film's efficiency would be 8.6%."]}, "run_times": {"this_property": ["HSE06 single point with band energies (32 atoms, 36 k-points, bands at 5 k-points): 2.3 min on 16 vCPUs (AMD EPYC).", "r²SCAN single point with independent-particle optics, 2 runs (32 atoms, 72 k-points): 16 s (1 k-point for the optics, 43 empty bands) and 7.4 min (81 empty bands) on 4 vCPUs (AMD EPYC).", "Together these used 67 vCPU-minutes."]}}